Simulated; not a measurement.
{"formula": "CsCa(N3)3·H2O", "space_group": "P-1", "property": "doping limits", "method": {"name": "r²SCAN supercells of the charged native defects, at one k-point, corrected for their size, and set against HSE06's band edges", "program": "VASP 6.6.1, with our DFT code for the band edges and the permittivity, and pydefect 0.10.1 for the correction", "known_error": "Where two crystals' limits differed by 0.75 eV or more, the one with the lower value had reached the higher measured carrier density in 26 of 26 p-type pairs, mostly against three oxides, and 36 of 47 n-type ones, and in wide gaps the limits can be too hopeful by 0.7 eV or more."}, "notes": ["A limit is the Fermi level at which the first of these native defects costs nothing, and says nothing of whether a dopant dissolves or is shallow.", "The remaining notes are on the crystal's structure and ground state.", "r²SCAN makes azides too stable beside N₂. So an azide can seem stable though the real one would release energy by giving off N₂.", "The gap in r²SCAN is typically 20 to 30% too narrow, by our tests."], "caution": "Some of these results are doubtful; see the notes after them.", "structure": {"cell": {"a": 6.835, "b": 7.569, "c": 8.793, "alpha": 71.24, "beta": 82.72, "gamma": 80.39}, "sites": [["Cs", "2i", 0.2424, 0.1806, 0.0956], ["Ca", "2i", 0.3097, 0.1871, 0.6], ["O", "2i", 0.1075, 0.4019, 0.7208], ["N", "2i", 0.0408, 0.8172, 0.4472], ["N", "2i", 0.1852, 0.8664, 0.4661], ["N", "2i", 0.2297, 0.6192, 0.893], ["N", "2i", 0.2559, 0.7743, 0.8705], ["N", "2i", 0.2799, 0.9313, 0.8504], ["N", "2i", 0.3077, 0.436, 0.3387], ["N", "2i", 0.3326, 0.9187, 0.4826], ["N", "2i", 0.3905, 0.5704, 0.2908], ["N", "2i", 0.4709, 0.7044, 0.2421], ["H", "2i", 0.026, 0.5419, 0.3113], ["H", "2i", 0.1565, 0.4909, 0.7612]], "relaxed_in": "r²SCAN", "starting_structure": "a measured one from the Crystallography Open Database"}, "values": {"host_band_gap_eV": 5.41, "p_type_limit_above_valence_band_eV": 2.99, "n_type_limit_below_conduction_band_eV": 2.09, "growth_for_these_limits": "the one that needs the least gas", "are_only_lower_bounds": true}, "ground_state": {"method": "r²SCAN", "program": "our DFT code", "energy_above_hull_meV_per_atom": 206, "magnetic_order": "none"}, "notes_on_the_results": {"notes": ["The limits are from vacancies of Cs, Ca, O, N and H; the vacancies of whole H₂O and N₃ groups; interstitial Cs, Ca, O, N and H; the antisites Cs on O, Cs on N, Cs on H, Ca on Cs, Ca on O, Ca on N, Ca on H, O on Cs, O on Ca, O on N, O on H, N on Cs, N on Ca, N on O, N on H, H on Cs, H on Ca, H on O, H on N and Cs on Ca. Of the sites of N, only three were calculated. Net charges are in brackets, with any spin. The elements' usual charges are no guide here, so each is taken with its electrons paired at growing charges of both signs, up to one that is too great for it, and beyond 4 only as far as its ions' full charges lead. One that involves only Cs or Ca keeps its usual charge, though. Unpaired electrons are tried where one of those states has a level for them. A listed state needn't be the defect's stable one anywhere in the gap, and at a high charge may include carriers that the host traps beside it. A defect that rebuilds its bonds in a way that wasn't calculated may cost less, which would make a limit too hopeful. No group was calculated as an interstitial. The supercell has 84 atoms, and its images lie 10.4 Å apart. There, at one mean-value k-point, away from Γ, VASP relaxed 355 defect structures with PBEsol, and then, with r²SCAN, each defect's best at each charge that it held. A relaxation stops, often at its first step in the second functional, once it is predicted to gain under 4 meV more in the first or 8 meV in the second, and that gain is counted. One that runs out of steps may have up to 50 meV left. The size correction (after Kumagai and Oba) uses a static permittivity of 4.9 to 8.2 by axis.", "Aligned by the mean electrostatic potential, HSE06's valence-band top lies 0.48 eV below r²SCAN's, and its conduction-band bottom 0.39 eV above r²SCAN's, whose gap is 4.53 eV with the supercell's settings. The chemical potentials are bounded by the crystal's competing phases, calculated in our DFT code with r²SCAN at 0 K, and by H₂, N₂ and O₂ at 1000 K and 1 bar, with free energies from CODATA and the NIST-JANAF tables. Any lower form of its own formula is ignored. These energies put the crystal 198 meV per atom above its competing phases of other formulas, so it is taken as level with them, which narrows the chemical potentials' range or fixes them. No growth is in equilibrium with so unstable a crystal. Its own atoms' chemical potentials are on average 0.20 eV higher than those that are used, and one element's may be many times that, which could shift a limit either way.", "p-type limit: 2.99 eV, counted from the valence-band top into the gap. With the Fermi level there, the N₃ vacancy (+) costs nothing. This is with chemical potentials, counted from the elements at 0 K, of −0.77 eV for Cs, −3.46 eV for Ca, −2.98 eV for O, 0.00 eV for N and −0.47 eV for H, in equilibrium with solid CaO from the Materials Project, solid CsN₃ from the Materials Project, solid Cs(NH₃)NH₂ from the Materials Project and solid CsOH from the Materials Project. By these energies the crystal can't form from H₂, N₂ and O₂ at 1000 K and 1 bar (−0.71 eV for H, −1.03 eV for N and −1.10 eV for O), so the growth that needs the least of those gases is taken, whether or not it is the best. For p-type doping it is usually the worst.", "In that growth, with the Fermi level at the valence-band top, the formation energies, in the order in which the donors would pin it, are −2.99 eV for the N₃ vacancy (+), −2.91 eV for the N vacancy (+), −5.03 eV for Cs on N (2+), −2.35 eV for interstitial Cs (+), −2.23 eV for Cs on N (+, spin 1/2), −2.10 eV for interstitial N (+), −1.87 eV for Ca on H (+), −3.05 eV for H on N (2+), −2.93 eV for interstitial Ca (2+), −2.10 eV for the O vacancy (2+), −0.85 eV for H on N (+, spin 1/2), −0.84 eV for interstitial H (+), −0.73 eV for Ca on Cs (+), −0.49 eV for H on O (+), −0.43 eV for Cs on H (+, spin 1/2), −0.22 eV for N on O (+), −0.09 eV for the O vacancy (+, spin 1/2), −0.05 eV for interstitial Ca (+, spin 1/2), 0.31 eV for O on N (+), 1.65 eV for the H vacancy (+), 5.00 eV for interstitial O (2+), 4.35 eV for interstitial O (+, spin 1/2), 5.14 eV for O on H (+) and 5.71 eV for O on Ca (+, spin 1/2). Where a defect costs more at a greater charge, by these energies it never takes that charge with the Fermi level in the gap. For a lower form of interstitial O (2+), a lower form of interstitial N (+), interstitial N (3+), Cs on O (+), Cs on O (3+), Ca on O (2+), Ca on N (+), Ca on N (3+), O on Cs (+), N on Ca (+), N on H (2+) and a lower form of H on N (2+) there is only a rough estimate from PBEsol, by which each would pin the Fermi level later. Around the N₃ vacancy (+), its 4 nearest N (at first 2.87 to 3.15 Å away) move by 0.3 to 0.6 Å inwards, its nearest Cs (at first 3.23 Å away) moves by under 0.05 Å on average, its 2 nearest Ca (at first 3.28 to 3.39 Å away) move about 0.2 Å outwards, and its nearest H (at first 3.33 Å away) moves by under 0.05 Å on average, counted from where the group's middle was.", "n-type limit: 2.09 eV, counted from the conduction-band bottom into the gap. With the Fermi level there, N on O (−) and Cs on Ca (−) cost nothing. This is with chemical potentials, counted from the elements at 0 K, of −0.77 eV for Cs, −3.13 eV for Ca, −3.31 eV for O, 0.00 eV for N and −0.47 eV for H, in equilibrium with solid CaO from the Materials Project, solid CsN₃ from the Materials Project and solid Cs(NH₃)NH₂ from the Materials Project. By these energies the crystal can't form from H₂, N₂ and O₂ at 1000 K and 1 bar (−0.71 eV for H, −1.03 eV for N and −1.10 eV for O), so the growth that needs the least of those gases is taken, whether or not it is the best. For p-type doping it is usually the worst.", "In that growth, with the Fermi level at the conduction-band bottom, the formation energies, in the order in which the acceptors would pin it, are −2.09 eV for N on O (−), −2.09 eV for Cs on Ca (−), −1.73 eV for the H vacancy (−), −2.17 eV for the Ca vacancy (2−), −2.57 eV for H on Ca (3−), −1.38 eV for Ca on H (2−, spin 1/2), −0.66 eV for Cs on H (−, spin 1/2), −1.82 eV for Ca on H (3−), −0.50 eV for the Cs vacancy (−), −1.00 eV for H on Ca (2−, spin 1/2), −0.80 eV for Cs on H (2−), −0.38 eV for interstitial H (−), −0.53 eV for the N vacancy (2−, spin 1/2), −0.24 eV for the N vacancy (−, spin 1), −0.27 eV for interstitial O (2−), −0.13 eV for O on N (−), −0.25 eV for O on N (2−, spin 1/2), −0.33 eV for Ca on N (3−, spin 1), 0.07 eV for the N vacancy (3−), 0.09 eV for H on N (2−), 0.14 eV for O on N (3−), 0.12 eV for interstitial N (−), 0.30 eV for H on Cs (2−), 0.70 eV for O on Ca (3−, spin 1/2), 0.79 eV for O on H (3−), 0.31 eV for H on N (−, spin 1/2), 0.98 eV for N on Cs (3−, spin 1/2), 0.70 eV for interstitial N (2−, spin 1/2), 0.41 eV for H on O (−), 1.24 eV for O on Cs (3−), 0.47 eV for Ca on H (−), 0.53 eV for N on Cs (−, spin 1/2), 1.06 eV for O on H (2−, spin 1/2), 0.56 eV for H on Ca (−), 1.23 eV for N on H (2−), 1.58 eV for N on Cs (2−), 0.95 eV for the N₃ vacancy (−), 2.05 eV for O on Cs (2−, spin 1/2), 2.13 eV for O on Ca (2−), 1.13 eV for Cs on O (−), 4.56 eV for Cs on N (4−), 3.06 eV for Ca on N (2−, spin 1/2), 1.78 eV for interstitial O (−, spin 1/2), 2.23 eV for H on Cs (−, spin 1/2), 2.32 eV for N on H (−, spin 1/2), 2.36 eV for the Ca vacancy (−, spin 1/2), 2.53 eV for O on H (−), 3.23 eV for O on Ca (−, spin 1/2), 3.42 eV for Ca on N (−) and 3.50 eV for O on Cs (−). Where a defect costs more at a greater charge, by these energies it never takes that charge with the Fermi level in the gap. For a lower form of the N₃ vacancy (−), the N₃ vacancy (3−), interstitial O (4−), interstitial N (3−), a lower form of interstitial H (−), Cs on O (3−), Cs on N (2−), a lower form of Cs on N (4−), Cs on N (3−), Cs on H (4−), Ca on O (2−), Ca on O (4−), a lower form of Ca on N (−), a lower form of O on Cs (3−), O on Ca (4−), a lower form of N on Cs (2−), N on Cs (4−), N on Ca (−), N on Ca (3−), N on Ca (5−), N on H (4−), a lower form of H on O (−), a lower form of H on N (2−) and H on N (4−) there is only a rough estimate from PBEsol, by which each would pin the Fermi level later. N on O (−) has 2 H at 1.02 Å, where O had 2 H at 0.98 Å.", "HSE06 often falls short in a gap this wide. DD-RSH-CAM, a hybrid whose exact exchange follows the crystal's screening in r²SCAN, puts the band edges 7.6 eV apart, by our DFT code and without spin–orbit coupling. In oxides that is often 0.5 eV or more too wide. With its edges in place of HSE06's, the same defects would give a p-type limit of 4.25 eV and an n-type limit of 3.07 eV. That can't be trusted across so large a difference, but the limits from HSE06 are probably too hopeful.", "The O vacancy (4+), the O vacancy (3+), the N vacancy (3+), the N vacancy (2+), the H vacancy (3+), the H vacancy (2+), the H₂O vacancy (2+), the H₂O vacancy (+), the N₃ vacancy (3+), the N₃ vacancy (2+), interstitial O (4+), interstitial O (3+), interstitial H (3+), interstitial H (2+), Cs on N (4+), Cs on H (2+), Ca on O (4+), Ca on O (3+), Ca on N (5+), Ca on N (4+), Ca on H (3+), Ca on H (2+), O on Cs (3+), O on Cs (2+), O on Ca (2+), O on N (3+), O on N (2+), O on H (3+), O on H (2+), N on Cs (2+), N on Cs (+), N on Ca (3+), N on Ca (2+), N on O (3+), N on O (2+), N on H (4+), N on H (3+), H on Cs (2+), H on Cs (+), H on Ca (+), H on O (3+), H on O (2+), H on N (4+) and H on N (3+) are left out, since each doesn't hold that charge here, and takes electrons from the valence band or from distant atoms. The O vacancy (2−), the O vacancy (−), the H vacancy (3−), the H vacancy (2−), the H₂O vacancy (2−), the H₂O vacancy (−), interstitial H (3−), interstitial H (2−), N on O (3−), N on O (2−), H on Cs (4−), H on Cs (3−), H on O (3−) and H on O (2−) are left out, since each doesn't hold that charge here, and gives electrons to the conduction band or to distant atoms. Whether a defect holds a charge was tested only in PBEsol or r²SCAN, so a state that is left out might be held with the Fermi level between r²SCAN's band edge and HSE06's. One of the runs for each of interstitial O (4+), O on Cs (+), O on Ca (2+), N on Cs (2+), N on Ca (3+), N on H (4+), H on N (2+), Ca on N (3−, spin 1) and O on Ca (4−) gave no usable energy, so a cheaper form may have been missed. A hole or an electron in a wide orbital that is made of a band's own states is taken to move with that band's edge from r²SCAN to HSE06. The formation energies above include that change, which is 0.48 eV for O on Ca (+, spin 1/2), 0.48 eV for the Ca vacancy (−, spin 1/2), 0.39 eV for interstitial N (2−, spin 1/2) and 0.79 eV for Cs on N (4−)."]}, "run_times": {"this_property": ["Our DFT code, r²SCAN single point (28 atoms, 24 k-points): 19 s on 4 vCPUs (AMD EPYC).", "Our DFT code, HSE06 single point with band energies (28 atoms, 18 k-points, bands at 2 k-points): 2.5 min on 16 vCPUs (AMD EPYC).", "Our DFT code, r²SCAN single point with band energies (28 atoms, 48 k-points, bands at 4 k-points): 9 s on 16 vCPUs (AMD EPYC).", "Our DFT code, r²SCAN DFPT Γ-point phonons, permittivity and Born charges with their ground state (28 atoms, 24 k-points, further k-points of its own for the field's response): 71 s on 16 vCPUs (AMD EPYC).", "pydefect, finite-size charge corrections, 422 runs: 2 to 5 s each on 4 vCPUs, summing to 18 min.", "Our DFT code, r²SCAN DFPT permittivity and Born charges with their ground state (28 atoms, 24 k-points, further k-points of its own for the field's response): 17 s on 16 vCPUs (Intel Xeon).", "Our DFT code, RPA@r²SCAN dielectric matrix at one q-point with its ground state (28 atoms, 2 k-points, 1,766 empty bands, 150 eV screening cutoff): 57 s on 16 vCPUs (AMD EPYC).", "Our DFT code, DD-RSH-CAM single point (28 atoms, 18 k-points): 2.2 min on 16 vCPUs (AMD EPYC).", "Our DFT code, DD-RSH-CAM's screened stand-in single point with band energies (28 atoms, 18 k-points, bands at 2 k-points): 2.7 min on 16 vCPUs (AMD EPYC).", "Its runs, timed or not, include those on the perfect crystal, and any on an element, but not those behind its hull of competing phases."]}}